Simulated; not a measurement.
{"material": "amorphous Ta₈₈Hf₁₂ oxide", "family": "amorphous high-κ oxides", "design": {"base": "Ta", "second": "Hf", "second_percent": 12, "third": null, "third_percent": 0, "fourth": null, "fourth_percent": 0, "nitrogen": 0}, "nominal_atomic_percent": {"Hf": 3.49, "O": 70.93, "Ta": 25.58}, "method": "One cell of this glass, which learned potentials quenched from the melt and DFT then relaxed. One cell's values scatter about the glass's. Springs kept the hot anions from pairing. So fast a quench leaves more disorder than a real glass has, and the composition may really crystallise or unmix. VASP then calculated the cells in r²SCAN+rVV10 at one k-point, without spin. A cell counts as relaxed if no force is over 0.15 eV/Å. A learned potential proposes how the ions follow a strain or a field, and directions in which it slides are pinned. That can leave one cell's modulus a fifth too high. The moduli are Voigt's averages, an upper bound. Neighbours are counted within 1.32 times the cation's usual distance to its three nearest anions, and their means are over the cations. The mean bond length averages each kind of bond's median. The formation energy is from the elements' crystals and molecules, whose runs had their own cutoff and k-meshes, with no correction. The electrons' responses are plain r²SCAN's. The spectrum is of independent electrons on a finer mesh, with the empty bands raised by HSE06's shift. Tauc's line is fitted where α is 30,000 to 200,000 per cm, and no gap is given where it ends well below the cells' lowest transitions. The index is at 633 nm, from ε∞ in a finite field, with that spectrum's dispersion.", "check_against_measurements": {"summary": "Against measurements on dense films and bulk glasses of oxides and oxynitrides, this method's mean error, and its root-mean-square error in a change, were: density 1% low and 5% (45 cases); Young's modulus 18% low and 21% (29 cases); index 1% high and 3% (34 cases); dielectric constant κ 3% low and 37% (76 cases); Tauc gap 13% low and 23% (31 cases, and 1 with no value). Over amorphous materials of all sorts, they were 1% high and 2% for 50 bond lengths, and 1% high and 13% for 53 coordination numbers. No formation energy or thermal conductivity was compared.", "properties": {"density": {"bar": "met", "least_change_taken_as_resolved": "12%"}, "Young's modulus": {"bar": "missed, with an error in a change of 21% (23% among films), against a bar of 11% and 64% for predicting no change", "least_change_taken_as_resolved": "26%"}, "refractive index": {"bar": "missed, with an error in a change of 4.1% among films, against a bar of 3.5% and 19% for predicting no change", "least_change_taken_as_resolved": "7%"}, "dielectric constant κ": {"bar": "missed, with an error in a change of 37% (45% among films), against a bar of 15% and 90% for predicting no change", "least_change_taken_as_resolved": "57%"}, "Tauc gap": {"bar": "missed, with an error in a change of 23%, against a bar of 9% and 39% for predicting no change", "least_change_taken_as_resolved": "26%"}, "mean bond length": {"bar": "missed, with an error in a change of 2.7% among films, against a bar of 2% and 22% for predicting no change", "least_change_taken_as_resolved": "4%"}, "mean coordination number": {"bar": "missed, with an error in a change of 13% (15% among films), against a bar of 10% and 69% for predicting no change", "least_change_taken_as_resolved": "17%"}}}, "atoms_in_the_cell": {"Hf": 3, "O": 71, "Ta": 26}, "density_g_per_cm3": 7.264, "youngs_modulus_gpa": 67.35, "mean_coordination": 5.31, "mean_bond_length_angstrom": 1.95, "formation_energy_ev_per_atom": -3.055, "bulk_modulus_gpa": 46.06, "shear_modulus_gpa": 26.805, "failures": [], "structure_from_the_learned_potential": {"cubic_cell_side_angstrom": 11.373, "positions_angstrom": {"Hf": [[7.751, 9.877, 10.582], [0.638, 2.528, 9.668], [1.474, 0.171, 0.249]], "O": [[7.402, 5.019, 7.966], [10.011, 2.721, 9.232], [2.534, 3.174, 3.375], [1.757, 10.22, 2.145], [8.149, 0.582, 11.137], [1.609, 4.261, 9.446], [0.321, 6.438, 10.654], [3.527, 9.53, 3.644], [2.705, 1.238, 1.678], [1.004, 9.733, 10.654], [5.727, 2.12, 9.533], [0.969, 2.386, 0.356], [8.124, 7.86, 3.665], [8.024, 0.608, 2.362], [5.169, 9.742, 1.62], [0.418, 7.928, 8.413], [7.704, 10.521, 8.567], [7.778, 1.179, 4.805], [7.771, 9.243, 1.186], [4.479, 0.561, 3.703], [9.078, 3.507, 6.549], [6.463, 2.499, 6.674], [4.148, 7.602, 0.406], [5.492, 1.055, 1.456], [10.45, 7.892, 1.65], [2.855, 6.384, 9.479], [2.808, 7.147, 4.313], [0.848, 2.218, 7.618], [9.537, 9.112, 10.073], [0.484, 4.077, 5.362], [1.641, 0.87, 9.779], [6.854, 4.926, 5.152], [2.216, 10.797, 6.963], [3.822, 9.363, 9.254], [3.327, 4.718, 5.474], [6.253, 2.772, 3.721], [4.295, 3.966, 8.3], [8.577, 10.182, 5.692], [1.602, 7.351, 1.851], [6.601, 10.362, 3.762], [6.949, 5.531, 1.263], [10.518, 0.515, 5.689], [1.158, 4.678, 1.452], [3.421, 3.289, 11.15], [3.273, 8.334, 6.757], [7.058, 2.991, 0.468], [7.623, 7.908, 7.263], [10.601, 6.198, 3.799], [3.588, 2.353, 6.351], [9.565, 2.936, 0.844], [11.111, 10.851, 8.096], [6.329, 8.491, 10.395], [4.566, 0.392, 7.911], [10.74, 5.235, 8.213], [1.825, 6.102, 7.034], [5.873, 10.91, 10.667], [3.878, 4.827, 1.771], [5.59, 7.324, 2.636], [9.806, 5.449, 1.237], [5.537, 9.816, 6.559], [0.344, 8.616, 4.244], [9.72, 9.982, 3.311], [8.571, 4.821, 10.127], [1.508, 1.36, 5.166], [9.044, 3.745, 4.025], [3.384, 10.631, 0.253], [9.086, 6.081, 6.012], [5.125, 5.414, 10.727], [5.268, 6.562, 6.444], [10.797, 0.145, 0.441], [10.354, 1.216, 3.051]], "Ta": [[4.922, 2.195, 7.664], [6.376, 1.382, 11.112], [7.135, 6.166, 6.591], [1.089, 6.164, 8.754], [3.666, 10.894, 2.274], [8.33, 4.471, 0.533], [9.34, 0.142, 4.323], [0.746, 0.615, 6.744], [7.359, 9.718, 6.974], [3.381, 6.549, 5.957], [9.996, 8.096, 3.38], [9.252, 4.184, 8.383], [3.825, 9.969, 7.492], [6.272, 0.916, 3.24], [10.152, 4.859, 5.028], [2.219, 3.16, 5.173], [5.079, 6.087, 1.217], [6.739, 8.851, 2.657], [2.423, 3.219, 1.428], [3.662, 4.68, 9.858], [1.925, 8.548, 3.241], [4.676, 9.245, 10.982], [0.162, 6.24, 1.076], [9.546, 1.172, 1.316], [7.472, 3.163, 5.137], [11.192, 9.452, 9.324]]}}, "structure_relaxed_by_dft": {"cubic_cell_side_angstrom": 11.338, "positions_angstrom": {"Hf": [[7.737, 9.837, 10.557], [0.618, 2.519, 9.619], [1.469, 0.158, 0.231]], "O": [[7.369, 4.995, 7.922], [9.957, 2.672, 9.169], [2.477, 3.157, 3.365], [1.752, 10.18, 2.12], [8.132, 0.58, 11.106], [1.611, 4.247, 9.442], [0.31, 6.444, 10.623], [3.509, 9.525, 3.663], [2.687, 1.231, 1.679], [1.025, 9.688, 10.606], [5.726, 2.126, 9.519], [0.949, 2.354, 0.338], [8.091, 7.837, 3.696], [8.005, 0.625, 2.362], [5.144, 9.697, 1.628], [0.408, 7.905, 8.361], [7.67, 10.503, 8.558], [7.74, 1.194, 4.803], [7.742, 9.204, 1.199], [4.458, 0.578, 3.724], [9.059, 3.499, 6.486], [6.455, 2.513, 6.658], [4.124, 7.569, 0.424], [5.454, 1.023, 1.473], [10.392, 7.892, 1.648], [2.852, 6.372, 9.472], [2.799, 7.11, 4.279], [0.883, 2.259, 7.561], [9.512, 9.064, 10.042], [0.481, 4.039, 5.351], [1.622, 0.858, 9.715], [6.831, 4.953, 5.103], [2.202, 10.753, 6.951], [3.816, 9.314, 9.22], [3.33, 4.675, 5.431], [6.223, 2.788, 3.688], [4.292, 3.968, 8.269], [8.591, 10.17, 5.672], [1.606, 7.324, 1.84], [6.595, 10.329, 3.784], [6.925, 5.543, 1.27], [10.486, 0.574, 5.659], [1.131, 4.662, 1.424], [3.421, 3.242, 11.119], [3.256, 8.294, 6.719], [7.043, 2.969, 0.53], [7.631, 7.904, 7.262], [10.601, 6.181, 3.768], [3.58, 2.333, 6.352], [9.569, 2.94, 0.782], [11.055, 10.847, 8.069], [6.311, 8.454, 10.356], [4.573, 0.377, 7.901], [10.718, 5.196, 8.196], [1.828, 6.056, 7.016], [5.854, 10.869, 10.659], [3.844, 4.781, 1.773], [5.553, 7.291, 2.675], [9.758, 5.443, 1.259], [5.534, 9.783, 6.516], [0.347, 8.605, 4.264], [9.698, 9.969, 3.287], [8.55, 4.806, 10.088], [1.537, 1.297, 5.12], [9.001, 3.756, 3.97], [3.38, 10.617, 0.246], [9.073, 6.073, 5.986], [5.121, 5.38, 10.72], [5.252, 6.546, 6.433], [10.754, 0.112, 0.414], [10.346, 1.246, 3.024]], "Ta": [[4.92, 2.188, 7.657], [6.351, 1.372, 11.106], [7.124, 6.176, 6.564], [1.088, 6.147, 8.742], [3.658, 10.874, 2.272], [8.3, 4.467, 0.538], [9.313, 0.17, 4.287], [0.743, 0.623, 6.726], [7.355, 9.711, 6.949], [3.372, 6.504, 5.929], [9.967, 8.077, 3.395], [9.213, 4.159, 8.343], [3.819, 9.927, 7.457], [6.252, 0.919, 3.268], [10.127, 4.835, 5.002], [2.198, 3.117, 5.177], [5.046, 6.062, 1.236], [6.708, 8.815, 2.672], [2.397, 3.207, 1.426], [3.654, 4.656, 9.842], [1.918, 8.525, 3.245], [4.66, 9.217, 10.949], [0.149, 6.248, 1.089], [9.531, 1.179, 1.288], [7.441, 3.187, 5.11], [11.159, 9.426, 9.282]]}}, "run_times": ["melt and quench on the learned potential PET-MAD-S 1.6 (with VASP's single points, to correct its pressure), 6 runs (100 to 103 atoms): 4,901 to 7,162 s each on 4 vCPUs (AMD EPYC).", "r²SCAN+rVV10 relaxation in VASP, 6 runs (100 to 103 atoms): 378 to 2,402 s each on 16 vCPUs (AMD EPYC, Intel Xeon).", "r²SCAN response to a field in VASP, 4 runs (100 to 103 atoms): 1,985 to 4,799 s each on 16 vCPUs (AMD EPYC).", "r²SCAN response to a field in VASP (again, by damped steps, as the Born charges had missed their sum rule), 2 runs (100 to 103 atoms): 3,429 to 6,107 s each on 16 vCPUs (AMD EPYC).", "r²SCAN+rVV10 force constants in VASP, 4 runs (100 to 103 atoms): 464 to 1,541 s each on 16 vCPUs (AMD EPYC).", "r²SCAN+rVV10 elastic constants in VASP, with no result: 831 s on 16 vCPUs (Intel Xeon).", "HSE06 levels in VASP, 4 runs (100 to 103 atoms): 260 to 368 s each on 16 vCPUs (AMD EPYC).", "r²SCAN optical spectrum in VASP, 4 runs (100 to 103 atoms): 919 to 1,815 s each on 16 vCPUs (AMD EPYC, Intel Xeon).", "r²SCAN+rVV10 elastic constants in VASP, 5 runs (100 to 103 atoms): 846 to 2,120 s each on 16 vCPUs (AMD EPYC, Intel Xeon)."]}